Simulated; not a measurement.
{"formula": "Rb2Pa(IO3)6", "space_group": "R-3", "property": "Bader charges", "method": {"name": "r²SCAN, with Bader's analysis of the density", "program": "our DFT code", "known_error": "In our tests on over 100 crystals, our DFT code's and VASP's mean charges of an element differed by 0.01 e in the median, and by about 0.3 e at most, in perchlorates, where our DFT code's match a calculation with all the electrons."}, "notes": ["Sites are numbered by element in the order of the structure's list, and are given only where an element's atoms differ by 0.05 e or more.", "A Bader charge is not an oxidation state: in a salt it's usually smaller, and in an alloy it also counts how the atoms share the space.", "Our own script averages the atoms' charges, and gives any maximum of the density on a bond between two like atoms of a non-metal or metalloid to those atoms.", "The values leave out spin–orbit coupling.", "The remaining notes are on the crystal's structure and ground state.", "Few compounds of Pa have been made, so a missing competing phase is likelier than usual.", "A partly filled 5f shell has several states in r²SCAN, and a calculation can end in one that is up to 0.1 eV per atom above the lowest, with another gap and another ranking of the magnetic orders.", "r²SCAN puts the filled 5f levels of protactinium too high and the empty ones too low, so the real gap may be much wider than r²SCAN's, as it was by 1.5 to 2 eV in our tests of three dioxides.", "The ground state's two gaps alone don't show whether spin–orbit coupling has inverted the bands.", "With spin–orbit coupling a gap in r²SCAN is usually too narrow, unless the bands are inverted, so it needn't be nearer the real one than the gap without.", "r²SCAN can choose the wrong magnetic order, or give one to a crystal that really has none."], "caution": "The crystal's structure or ground state is in some doubt; see the notes after the results.", "structure": {"cell": {"a": 11.819, "c": 11.818}, "sites": [["Rb", "6c", 0, 0, 0.336], ["Pa", "3a", 0, 0, 0], ["I", "18f", 0.0075, 0.3881, 0.7874], ["O", "18f", 0.0385, 0.1642, 0.1199], ["O", "18f", 0.0414, 0.5827, 0.3493], ["O", "18f", 0.0738, 0.554, 0.12]], "relaxed_in": "r²SCAN", "starting_structure": "a guess, made by putting other elements into another crystal's structure, and relaxing or resizing it with learned potentials"}, "values": {"mean_charges_e": {"Rb": 0.91, "Pa": 2.78, "I": 2.7, "O": -1.15}, "charges_of_unlike_sites_e": {"O1": -1.21, "O2": -1.14, "O3": -1.12}, "mean_basin_volumes_Å3": {"Rb": 26.1, "Pa": 17.8, "I": 17.9, "O": 16.6}}, "ground_state": {"method": "r²SCAN", "program": "our DFT code", "energy_above_hull_meV_per_atom": 29, "magnetic_order": "ferromagnetic", "kind_of_order_is_decided_in_this_method": false}, "notes_on_the_results": {"notes": ["The remaining notes are on the crystal's structure and ground state.", "The ground state's moments on protactinium are the spins alone, without the orbital moments that spin–orbit coupling brings. The real moments on protactinium, and their order, may be quite different, or they may vanish.", "The magnetic order is undecided, since the lowest states are too close to rank with confidence. The spins lie 7.9 Å or more apart and hardly couple, so they would be paramagnetic at all but the lowest temperatures."]}, "run_times": {"this_property": ["Our DFT code, r²SCAN single point with Bader charges (27 atoms, 100 k-points, spin-polarised): 50 s on 16 vCPUs (Intel Xeon)."]}}